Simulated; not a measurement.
{"formula": "Mg2CdSe3", "space_group": "Cc", "property": "core-level binding energy in X-ray photoemission", "of": {"line": "Cd 3d5/2"}, "method": {"name": "HSE06 without the valence electrons' spin–orbit coupling, with a core electron taken out of one atom in a supercell of 36 atoms, and the valence electrons relaxed (ΔSCF)", "program": "dft", "known_error": "In our tests without moments, this calculation in HSE06 put 15 measured lines of elements past Ti too low by 0.4 to 2.8 eV, so only differences between one element's crystals should be set against measurements."}, "notes": ["The hole leaves the supercell charged. The DFT code adds 0.43 eV for its periodic images, with the electrons' permittivity of 4.8 that it gives in r²SCAN.", "Counted from the valence band's top, an energy tells as much of that top as of the atom's charge, and a spectrum that is counted from the Fermi level would lie higher.", "The energies are the calculation's own, with no measured line to set their scale. In the supercell, the DFT code's search for a lower state of the electrons was off. Satellites, vibrations and surfaces are left out.", "The remaining notes are on the crystal's structure and ground state.", "The gap in r²SCAN+rVV10 is typically 20 to 30% too narrow, by our tests."], "values": {"binding_energy_from_the_valence_band_top_eV": 401.39, "counted_from": "the valence band's top"}, "structure": {"cell": {"a": 7.327, "b": 12.691, "c": 7.33, "beta": 109.48}, "sites": [["Mg", "4a", 0, 0.0828, 0], ["Mg", "4a", 0.0017, 0.2488, 0.5], ["Cd", "4a", 0.0019, 0.415, 0.001], ["Se", "4a", 0.3707, 0.0874, 0.1184], ["Se", "4a", 0.373, 0.2552, 0.6287], ["Se", "4a", 0.385, 0.4168, 0.129]], "relaxed_in": "r²SCAN+rVV10", "starting_structure": "a calculated one from the Alexandria database"}, "ground_state": {"method": "r²SCAN+rVV10", "program": "dft", "energy_above_hull_meV_per_atom": 17, "magnetic_order": "none"}, "notes_on_the_results": {"notes": ["The same calculation in plain r²SCAN gives 403.99 eV. Part of that difference is the core's own, and alike in all of the element's crystals."]}, "run_times": {"this_property": ["HSE06 single point (12 atoms, 3×3×3 k-mesh): 30 s on 16 vCPUs (AMD EPYC).", "r²SCAN DFPT permittivity and Born charges with their ground state (12 atoms, 4×4×4 k-mesh, further k-points of its own for the field's response): 43 s on 16 vCPUs (AMD EPYC).", "pydefect, image-charge correction: 3 s on 4 vCPUs (AMD EPYC).", "HSE06 ΔSCF core-level binding energy from a ground state and a spin-polarised core-hole run (36 atoms, 9 k-points): 42 min on 32 vCPUs (AMD EPYC).", "r²SCAN+rVV10 single point (12 atoms, 3×3×3 k-mesh): 13 s on 4 vCPUs (AMD EPYC).", "r²SCAN single point (12 atoms, 3×3×3 k-mesh): 12 s on 4 vCPUs (AMD EPYC).", "r²SCAN ΔSCF core-level binding energy from a ground state and a spin-polarised core-hole run (36 atoms, 9 k-points): 96 s on 16 vCPUs (AMD EPYC).", "Together these used 23 vCPU-hours."]}}